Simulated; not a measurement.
{"formula": "Rb2Sr(SeO4)2", "space_group": "R-3m", "property": "spin–orbit splittings at the band edges", "method": {"name": "r²SCAN with spin–orbit coupling", "program": "dft", "known_error": "In our tests on 11 semiconductors with no atom heavier than tellurium, r²SCAN's split-off energies were typically 5% under the measured ones (in Carrier and Wei, arXiv:cond-mat/0403409), while its gaps are usually too narrow, and its spin splittings have had only one test against measurement (Sakano et al., arXiv:1205.3005)."}, "notes": ["The bands, and so the gap, were made self-consistent with spin–orbit coupling, with no atom moved.", "The crystal has an inversion, which with time reversal keeps every level twofold, so no band's spins are split.", "The remaining notes are on the crystal's structure and ground state.", "The gap in r²SCAN is typically 20 to 30% too narrow, by our tests."], "values": {"r²SCAN_gap_without_the_coupling_eV": 4.79, "r²SCAN_gap_with_the_coupling_eV": 4.79, "valence_top_at": "Γ", "conduction_bottom_at": "Γ", "valence_spin_splitting_meV": 0, "valence_spin_splitting_coefficient_α_eV_Å": 0, "conduction_spin_splitting_meV": 0, "conduction_spin_splitting_coefficient_α_eV_Å": 0}, "structure": {"cell": {"a": 5.756, "c": 22.013}, "sites": [["Rb", "6c", 0, 0, 0.1985], ["Sr", "3a", 0, 0, 0], ["Se", "6c", 0, 0, 0.3974], ["O", "6c", 0, 0, 0.323], ["O", "18h", 0.1564, 0.8436, 0.5778]], "relaxed_in": "r²SCAN", "starting_structure": "a calculated one from the Materials Cloud three-dimensional crystals database, as copied in the data set Massive Atomic Diversity"}, "ground_state": {"method": "r²SCAN", "program": "dft", "energy_above_hull_meV_per_atom": 0, "magnetic_order": "none"}, "notes_on_the_results": {"notes": ["Without the coupling, neither edge is a threefold level that lies clear of the other bands, so no split-off energy is given."]}, "run_times": {"this_property": ["r²SCAN+SOC single point with band energies (13 atoms, 49 k-points, with a search for the band edges over many further k-points): 10 s on 16 vCPUs (AMD EPYC)."]}}